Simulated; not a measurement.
{"formula": "Hf3Nb3Al2", "space_group": "Pmmm", "property": "orbital make-up of the electronic states", "method": {"name": "r²SCAN, with Löwdin's projections of the states", "program": "our DFT code", "known_error": "In our tests on 61 crystals, our DFT code and VASP agreed within 0.05 eV on a centre and 1 point on a share nine times in ten, but another choice of orbitals often changes a share by 10 to 60% of itself, and typically moves a centre by 0.1 eV, or by 0.3 for an early metal's d and 0.7 for a metal's p."}, "notes": ["Our DFT code projects the states on free atoms' orbitals, made orthogonal by Löwdin's method, and our own script averages over energy, so counts and shares are approximate.", "A shell's centre is the mean energy of the middle 80% of its filled states, over all its element's atoms, and its marks are the means around their 10% and 90% points. Its count includes its share of the bonds, so a formally empty shell has one too.", "Energies are from the Fermi level, and states are counted down to −17 eV. A shell may have gaps between its marks, so its centre is a mean and needn't be a level. Weight in a distant band can pull a mark far out, and the centre too.", "Densities of states are of both spins, and are converged to about 5%, except beside narrow peaks and in dips. Those at the Fermi level are averaged over about 0.1 eV, so beside a steep edge they take in its tail.", "The rest of the states lies in shells that aren't named, such as most elements' outer s, or in no orbital, as between the atoms. Most metals' empty p shells aren't projected on, so their neighbours' counts and shares take in part of that weight.", "These states are calculated without spin–orbit coupling, which would split Hf 5d."], "structure": {"cell": {"a": 4.344, "b": 4.614, "c": 7.498}, "sites": [["Hf", "1a", 0, 0, 0], ["Hf", "1c", 0, 0, 0.5], ["Hf", "1f", 0.5, 0.5, 0], ["Nb", "1h", 0.5, 0.5, 0.5], ["Nb", "2r", 0, 0.5, 0.257], ["Al", "2s", 0.5, 0, 0.254]], "relaxed_in": "r²SCAN", "starting_structure": "a calculated one from the Alexandria database"}, "values": {"filled_shells": {"Hf 5d": {"electrons_per_atom": 3.0, "centre_eV": -1.73, "lower_mark_eV": -4.2, "upper_mark_eV": -0.3}, "Nb 4d": {"electrons_per_atom": 4.3, "centre_eV": -1.55, "lower_mark_eV": -3.6, "upper_mark_eV": -0.3}, "Al 3p": {"electrons_per_atom": 2.3, "centre_eV": -2.38, "lower_mark_eV": -4.7, "upper_mark_eV": -0.5}}, "states_at_the_fermi_level_per_eV_per_atom": 0.98, "mean_states_per_eV_per_atom_in_ranges_from_the_fermi_level": {"−1.5 to 0 eV": 1.13, "−0.3 to 0 eV": 1.09, "0 to 0.3 eV": 0.69, "0 to 1.5 eV": 0.57}, "shares_at_the_fermi_level_percent": {"Nb 4d": 47, "Hf 5d": 35, "Al 3p": 10, "the rest": 8}, "states_at_the_fermi_level_per_eV_per_atom_of_its_element": {"Hf 5d": 0.9, "Nb 4d": 1.24, "Al 3p": 0.38}}, "ground_state": {"method": "r²SCAN", "program": "our DFT code", "energy_above_hull_meV_per_atom": 52, "magnetic_order": "none"}, "notes_on_the_results": {"notes": ["Within 1.5 eV of the Fermi level the density of states, per eV and atom and averaged over about 0.1 eV, is highest (1.21) at −1.40 eV. It stays above half of that from −2.58 to +0.23 eV, which reaches beyond those 1.5 eV. Within 1.5 eV of the Fermi level it is lowest (0.39) at +1.30 eV."]}, "run_times": {"this_property": ["Our DFT code, r²SCAN single point with density of states (8 atoms, 320 k-points, 1,890-point k-mesh for the density of states): 26 s on 16 vCPUs (AMD EPYC)."]}}